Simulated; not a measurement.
{"formula": "In10SnS14", "space_group": "Pm", "property": "effective masses", "method": {"name": "r²SCAN without spin–orbit coupling or phonons, as the bare bands' conductivity masses, averaged over each edge's carriers at 300 K", "program": "The DFT code and BoltzTraP2 26.3.1", "known_error": "In our tests against HSE06 with spin–orbit coupling, r²SCAN's mean masses were 8% off for the electrons of 12 semiconductors and 13% off for the holes of nine, which were mostly too light."}, "notes": ["A carrier's mass is the harmonic mean over directions.", "The distance to the next band is the least at one k-point, among the states within 0.1 eV of the edge.", "Coordinates of k are in the reciprocal axes of the conventional cell.", "The remaining notes are on the crystal's structure and ground state.", "The gap in r²SCAN is typically 20 to 30% too narrow, by our tests."], "structure": {"cell": {"a": 9.095, "b": 3.908, "c": 17.083, "beta": 101}, "sites": [["In", "1a", 0, 0, 0], ["In", "1a", 0.0162, 0, 0.5114], ["In", "1a", 0.2227, 0, 0.4116], ["In", "1a", 0.3954, 0, 0.661], ["In", "1a", 0.6939, 0, 0.1315], ["In", "1b", 0.0548, 0.5, 0.2067], ["In", "1b", 0.1135, 0.5, 0.7493], ["In", "1b", 0.3665, 0.5, 0.0617], ["In", "1b", 0.6728, 0.5, 0.5584], ["In", "1b", 0.8412, 0.5, 0.8019], ["Sn", "1a", 0.6596, 0, 0.3346], ["S", "1a", 0.1842, 0, 0.1377], ["S", "1a", 0.2899, 0, 0.7882], ["S", "1a", 0.4718, 0, 0.5166], ["S", "1a", 0.4939, 0, 0.0084], ["S", "1a", 0.7772, 0, 0.8828], ["S", "1a", 0.854, 0, 0.6125], ["S", "1a", 0.9001, 0, 0.2625], ["S", "1b", 0.1398, 0.5, 0.9515], ["S", "1b", 0.1864, 0.5, 0.6076], ["S", "1b", 0.2741, 0.5, 0.3286], ["S", "1b", 0.5573, 0.5, 0.195], ["S", "1b", 0.5877, 0.5, 0.6968], ["S", "1b", 0.8011, 0.5, 0.4325], ["S", "1b", 0.8535, 0.5, 0.0771]], "relaxed_in": "r²SCAN", "starting_structure": "a calculated one from the Alexandria database"}, "values": {"electron_mass_mₑ": 0.55, "electron_masses_by_direction_mₑ": {"along b": 0.43, "at 5° from the normal to the ab plane": 0.52, "at 5° from a": 0.85}, "electron_density_of_states_mass_mₑ": 0.71, "effective_density_of_conduction_states_at_300_K_per_cm3": 1.5e+19, "conduction_bottom_at": "zone-boundary point k = (0, 0, 0.5)", "distance_to_the_next_conduction_band_eV": 0.04, "hole_mass_mₑ": 2.3, "hole_masses_by_direction_mₑ": {"along b": 1.3, "at 2° from the normal to the bc plane": 2.8, "at 2° from c": 5.0}, "hole_density_of_states_mass_mₑ": 2.6, "effective_density_of_valence_states_at_300_K_per_cm3": 1e+20, "valence_top_at": "zone-boundary point k = (0.5, 0, −0.5)", "distance_to_the_next_valence_band_eV": 0.08}, "ground_state": {"method": "r²SCAN", "program": "dft", "energy_above_hull_meV_per_atom": 25, "magnetic_order": "none"}, "run_times": {"this_property": ["r²SCAN single point with band energies, 5 runs (25 atoms, 16 k-points): from 36 s (bands at 35 k-points) to 4.1 min (bands at 320 k-points) on 16 vCPUs (Intel Xeon), summing to 11 min.", "BoltzTraP2, band interpolation and Boltzmann transport (25 atoms, 5 bands, 438 irreducible k-points): 5 s on 4 vCPUs (AMD EPYC).", "Together these used 3.0 vCPU-hours."]}}